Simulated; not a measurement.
{"formula": "Na2BaCrO4", "space_group": "I-42m", "property": "refractive index and optical absorption", "method": {"name": "r²SCAN+U by independent particles, moved to HSE06's gap, without excitons, local fields, phonons or spin–orbit coupling", "program": "dft", "known_error": "We have no test on magnets, and in our tests on 54 other crystals with direct gaps over 1.2 eV, it missed the refractive index measured below the gap by 3% on average."}, "notes": ["In a magnet one shift for all transitions is crude, and those within an ion's own shell, which colour many such crystals, are missing.", "The onsets share the error of HSE06's gap. In our tests on 44 magnetic insulators of 3d metals, HSE06 missed the measured gap, mostly an edge of absorption, by 0.7 eV on average, and was usually too wide.", "The remaining notes are on the crystal's structure and ground state.", "In our tests on oxides, the gap in r²SCAN with a U missed measured ones by 0.5 eV on average, and was about as often too wide as too narrow.", "r²SCAN+U can choose the wrong magnetic order, or give one to a crystal that really has none."], "values": {"refractive_index_at_long_wavelengths": 1.82, "electronic_permittivity": 3.29, "refractive_index_at_589_nm": 1.85, "birefringence_at_long_wavelengths": 0.0, "birefringence_at_589_nm": 0.003, "abbe_number": 29, "onset_of_direct_absorption_at_1_per_μm_eV": 4.0, "onset_above_band_gap_eV": 0.15, "onset_of_direct_absorption_at_10_per_μm_eV": 4.04, "direct_absorption_at_589_nm_per_μm": 0, "efficiency_of_an_ideal_solar_cell_0.5_μm_thick_by_direct_absorption_percent": 0.0}, "structure": {"cell": {"a": 5.805, "c": 7.026}, "sites": [["Na", "4d", 0, 0.5, 0.25], ["Ba", "2a", 0, 0, 0], ["Cr", "2b", 0, 0, 0.5], ["O", "8i", 0.1797, 0.1797, 0.3577]], "relaxed_in": "r²SCAN+U (U = 1 eV on Cr)", "starting_structure": "a calculated one from the Alexandria database"}, "ground_state": {"method": "r²SCAN+U", "program": "dft", "energy_above_hull_meV_per_atom": 19, "magnetic_order": "antiferromagnetic"}, "notes_on_the_results": {"notes": ["Every transition is moved up by 1.54 eV, which makes the least direct gap 3.98 eV, as in HSE06. The band gap in HSE06 is 3.85 eV, and without phonons nothing is absorbed between the two.", "The transition across r²SCAN+U's least direct gap is weak: its Kane energy 2|p|²/m is 0.04 eV, as a mean over polarisations (0.06 across c and 0.00 along c). No transition at that point up to 3.0 eV higher has a mean Kane energy of 1 eV. But absorption is strong just above that gap, so the transition across the least direct gap doesn't describe the edge.", "Some polarisation reaches 1 per μm at 3.99 eV, and at 4.11 eV all of them do, a spread of 0.12 eV. By axis, it is first reached at 3.99 eV across c and 4.11 eV along c.", "Up to 11 eV, the mean ε₂, smoothed by 0.1 eV, has 6 peaks, of which the lowest in energy and the most prominent are 1.3 at 4.2 eV, 6.4 at 7.4 eV, 7.1 at 8.2 eV and 4.9 at 9.1 eV."]}, "run_times": {"this_property": ["HSE06 single point with band energies (16 atoms, 32 k-points, bands at 2 k-points, spin-polarised): 43 s on 16 vCPUs (Intel Xeon).", "r²SCAN+U single point with independent-particle optics (16 atoms, 192 k-points, 48-point k-mesh for the optics, 137 bands, k·p interpolation between the k-points, spin-polarised): 2.9 min on 4 vCPUs (Intel Xeon).", "r²SCAN+U single point with independent-particle optics (16 atoms, 192 k-points, 1 k-point for the optics, 44 empty bands, spin-polarised): 2.9 min on 4 vCPUs (Intel Xeon).", "Together these used 35 vCPU-minutes."]}}